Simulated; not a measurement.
{"formula": "LaZrCo", "space_group": "P4/nmm", "property": "optical response and colour of a metal", "method": {"name": "r²SCAN", "program": "dft", "known_error": "In our tests on 21 metals, its reflectance near 633 nm missed the measured one by 4 percentage points in the median, but by 19 to 28 in copper, TiN and AuAl₂, and in an earlier test by 38 in VN."}, "notes": ["The spectrum is that of independent particles, without local fields or spin–orbit coupling. The free electrons' damping isn't calculated, but taken as 0.1 eV. The transitions between bands are smeared by 0.1 eV, and their lifetimes, which would smooth peaks and dips, are left out.", "A reflectance is a flat surface's at normal incidence, and the colour is that of its mirror reflection in daylight. They and ε are means over polarisations. The film is free-standing and has that mean ε, and the sunlight is AM1.5G. The sphere is far smaller than the wavelength, and a value for a range is a mean over photon energy. The dip is the lowest clear local minimum from 390 to 750 nm, and its place is only rough.", "r²SCAN misplaces the f levels of La, so the transitions from or to them are unreliable.", "The lowest plasmon is taken as the first energy at which ε₁ rises through zero with an ε₂ under 2, or under 5 if that zero is sharp. The strongest peak of energy loss can lie far higher. Over 8 eV ε₁ often grazes zero, so the plasmon can be many eV wide, and another zero could have counted. Its energy hasn't been tested against measurement.", "The remaining notes are on the crystal's structure and ground state.", "r²SCAN puts the magnetic metals Cr, Fe and Co too low in energy beside many of their compounds, so one that has been made can seem unstable, most of all where that element is among its competing phases."], "values": {"unscreened_plasma_energy_of_free_electrons_eV": 4.68, "least_unscreened_plasma_energy_over_polarisations_eV": 4.39, "polarisation_of_plasmon_and_onset": "along c", "lowest_plasmon_eV": 12.81, "interband_onset_eV": null, "reflectance_percent": {"450 nm": 58, "550 nm": 51, "633 nm": 56, "650 nm": 56}, "permittivity_at_633_nm": {"ε1": 2.6, "ε2": 24}, "dip_in_reflectance": {"wavelength_nm": 530, "reflectance_percent": 51}, "interband_ε2": {"0.5 eV": 41, "0.75 eV": 24, "1 eV": 20, "1.25 eV": 21, "1.5 eV": 27, "2 eV": 24, "3 eV": 19, "5 eV": 8.1}, "colour_CIELAB": {"L*": 78, "a*": 4, "b*": -4, "C*": 6}, "sunlight_absorbed_by_an_opaque_piece_percent": 43, "daylight_through_a_10_nm_film_percent": 20, "width_of_hyperbolic_range_eV": 0.0, "absorption_of_a_small_sphere_in_water_um2_per_um3": {"400 to 700 nm": 12, "700 to 1350 nm": 4.9}, "mean_interband_ε2_from_800_to_2500_nm": 25}, "structure": {"origin_choice": 2, "cell": {"a": 4.611, "c": 6.271}, "sites": [["La", "2c", 0.25, 0.25, 0.3957], ["Zr", "2a", 0.75, 0.25, 0], ["Co", "2c", 0.25, 0.25, 0.8036]], "relaxed_in": "r²SCAN", "starting_structure": "a guess, made by putting other elements into a known structure and scaling its cell"}, "ground_state": {"method": "r²SCAN", "program": "dft", "energy_above_hull_meV_per_atom": 88, "magnetic_order": "none"}, "notes_on_the_results": {"notes": ["The free electrons' plasma energy is 4.68 eV (4.4 across c and 5.2 along c). The plasmon is given for light polarised along c, where the crystal conducts best. That polarisation's ε₁ first rises through zero at 1.25 eV, but with an ε₂ of 25 that is too damped to count as a plasmon. The lowest zero that is sharp, or has little loss, is the plasmon at 12.81 eV.", "Up to 8 eV, the mean ε₂ of the transitions between bands has a local peak of 27 at 1.5 eV. For light polarised along c, the ε₂ of the transitions between bands is already over 1 at 0.3 eV, the lowest energy that is looked at, so no onset is given. A clear window, in which it stays under 1 just above the plasmon, is looked for only where the plasmon lies under 5 eV.", "At 633 nm, by axis, ε is 6.9 + 25i across c and −5.9 + 22i along c. Depending on the polarisation, it reflects 54% across c and 61% along c, a contrast of 7 points.", "The absorption of a small sphere of it in water has no strong, clear peak between 0.5 and 5 eV, but rises to 64 μm² per μm³ by 5 eV. The sphere's plasmon needs ε₁ near −3.5 and a small ε₂.", "From 1.50 eV to 2.28 eV, ε₁ is negative for one polarisation and positive for another, and that is the widest of several such stretches. But to count as hyperbolic it has to be larger in size than ε₂ in both, and no such range is 0.05 eV wide. Within that stretch it comes nearest at 1.96 eV, where ε is 6.9 + 25i across c and −5.9 + 22i along c."]}, "run_times": {"this_property": ["r²SCAN single point with independent-particle optics (6 atoms, 490 k-points, 245-point k-mesh for the optics, 125 bands, k·p interpolation between the k-points): 58 s on 4 vCPUs (AMD EPYC)."]}}